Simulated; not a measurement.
{"material": "amorphous Sn₂Ta₂O₉ on GaN", "family": "amorphous insulators on GaN and silicon carbide", "design": {"channel": "GaN", "host": "Ta", "guest": "Sn", "share": 0.5, "nitrogen": 0}, "what": "one cell of amorphous Sn₂Ta₂O₉", "formula": "Sn16Ta16O72", "method": "Quenched from the melt with the learned potential PET-MAD, which also gave the vibrations, and relaxed with its cell in r²SCAN (our DFT code). The gap with vibrations is from one snapshot, so its difference from the gap at rest is noisy. A gap is at Γ. It passes over one filled level for every 20 anions, and up to as many empty ones that are spread over fewer than ten atoms. The optical permittivity is from r²SCAN in VASP.", "check_against_measurements": {"summary": "Barriers for holes were compared with 18 photoemission values from three groups, mostly of simple oxides on GaN. A change of insulator within one group's values was 0.63 eV off, against 1.03 eV for predicting no change, but among the metal oxides alone it was hardly better than predicting no change. Barriers for electrons failed the same check (1.6 eV off, no better than no change), and oxynitrides, the interface's own dipole and the other properties are unchecked.", "properties": {"barrier for holes": {"bar": "missed, with an error in a change of 0.63 eV, where 0.5 was allowed and predicting no change gives 1.03", "least_change_taken_as_resolved": "0.65 eV"}}, "failed": {"barrier for electrons": "an error in a change of 1.63 eV, against a bar of 0.50 and 1.60 for predicting no change"}}, "known_limit": "Against 12 measured cases on GaN and SiC, ten of this method's conduction edges were within about 0.8 eV, as often high as low. MgO's was about 3 eV too low, and that of an oxide of Al and Ti 1.5 eV too high. So a change in the barrier for electrons between insulators was no better than predicting none.", "caveats": ["By our own rule, a cell is partly crystallised if its cations' strongest Bragg peak is over half a perfect crystal's. Glassy ones have 0.15 to 0.4 of it, and some lie between.", "The hybrid's gaps of these glasses can miss those of real films by about 2 eV either way. Silica's is 9.9 eV against a measured 8.9 (Afanas'ev and Stesmans, 2000), and MgO's barriers on GaN are 2.3 eV for holes and 0.1 for electrons, against a measured 1.2 and 2.8 (Supardan and colleagues, 2019)."], "quench_ps": 13.8, "partly_crystallised": false, "density_g_cm3": 6.774, "optical_permittivity_zz": 3.961, "gap_ev": {"r2scan": 3.033, "hse06": 4.09, "dielectric_dependent_pbe0": 4.865, "dielectric_dependent_pbe0_with_vibrations": 4.508}, "cations": {"Sn": {"anions_around": 5.75, "median_bond_angstrom": 2.062}, "Ta": {"anions_around": 5.75, "median_bond_angstrom": 1.973}}, "largest_force_left_ev_angstrom": 0.038, "structure_from_learned_potential": {"lattice_angstrom": [[11.352, 0.0, 0.0], [0.0, 11.352, 0.0], [0.0, 0.0, 11.352]], "sites_fractional": [["Sn", 0.3397, 0.1402, 0.1994], ["O", 0.479, 0.7483, 0.9228], ["O", 0.781, 0.2422, 0.7505], ["Sn", 0.6239, 0.3519, 0.7645], ["O", 0.6429, 0.9826, 0.3192], ["O", 0.0243, 0.6065, 0.5834], ["O", 0.3721, 0.1989, 0.7889], ["O", 0.0669, 0.0746, 0.3646], ["O", 0.398, 0.5014, 0.5468], ["O", 0.9107, 0.9174, 0.2375], ["O", 0.6653, 0.418, 0.333], ["O", 0.667, 0.6318, 0.0468], ["O", 0.4312, 0.109, 0.0423], ["O", 0.0293, 0.3134, 0.2298], ["Ta", 0.0591, 0.9659, 0.1819], ["Sn", 0.7709, 0.0163, 0.1984], ["O", 0.9963, 0.1669, 0.9436], ["O", 0.94, 0.3839, 0.6703], ["Sn", 0.5472, 0.4308, 0.4597], ["Ta", 0.3527, 0.4299, 0.1878], ["O", 0.445, 0.2796, 0.5088], ["Sn", 0.3255, 0.3618, 0.8757], ["Ta", 0.9599, 0.2034, 0.339], ["O", 0.4522, 0.3934, 0.746], ["O", 0.4232, 0.3736, 0.0216], ["O", 0.8597, 0.339, 0.431], ["O", 0.6679, 0.8111, 0.8721], ["Ta", 0.3436, 0.6652, 0.9722], ["O", 0.8498, 0.0063, 0.8666], ["O", 0.3762, 0.7749, 0.3601], ["O", 0.6739, 0.3623, 0.5913], ["O", 0.8557, 0.5068, 0.1636], ["Ta", 0.8291, 0.2604, 0.5835], ["Sn", 0.4371, 0.6787, 0.5103], ["O", 0.8148, 0.8918, 0.4737], ["O", 0.0575, 0.723, 0.3889], ["O", 0.813, 0.1449, 0.3113], ["O", 0.646, 0.9135, 0.6664], ["Ta", 0.0959, 0.2363, 0.0723], ["Sn", 0.0396, 0.4916, 0.1731], ["O", 0.4513, 0.9743, 0.8246], ["Sn", 0.1981, 0.8326, 0.4233], ["Ta", 0.9177, 0.7641, 0.5105], ["Ta", 0.3708, 0.1169, 0.4725], ["O", 0.7207, 0.9027, 0.0735], ["O", 0.8772, 0.7049, 0.9362], ["Sn", 0.8077, 0.1813, 0.9194], ["O", 0.752, 0.1198, 0.546], ["O", 0.0148, 0.8379, 0.814], ["Ta", 0.0633, 0.4836, 0.6866], ["Ta", 0.3412, 0.0856, 0.8967], ["Sn", 0.8326, 0.8312, 0.8177], ["Ta", 0.6652, 0.9697, 0.5017], ["O", 0.365, 0.5872, 0.1151], ["O", 0.6198, 0.7597, 0.2325], ["O", 0.0406, 0.905, 0.0283], ["O", 0.5597, 0.8381, 0.462], ["O", 0.4472, 0.7519, 0.6724], ["O", 0.0553, 0.8877, 0.5301], ["O", 0.2509, 0.1831, 0.5829], ["O", 0.9796, 0.1943, 0.5182], ["O", 0.0833, 0.3971, 0.0298], ["O", 0.2125, 0.9934, 0.8727], ["O", 0.2267, 0.2244, 0.9489], ["O", 0.1787, 0.8829, 0.2575], ["O", 0.9794, 0.124, 0.1614], ["O", 0.2144, 0.7574, 0.9431], ["Ta", 0.535, 0.8464, 0.7707], ["O", 0.204, 0.5049, 0.2631], ["O", 0.7173, 0.1426, 0.0789], ["O", 0.4651, 0.8621, 0.1243], ["O", 0.8509, 0.7571, 0.662], ["O", 0.1608, 0.432, 0.5392], ["O", 0.5217, 0.0626, 0.5194], ["O", 0.8284, 0.651, 0.4325], ["O", 0.2646, 0.9789, 0.5071], ["O", 0.0618, 0.6418, 0.0852], ["O", 0.4305, 0.4602, 0.3211], ["O", 0.5875, 0.6016, 0.4799], ["O", 0.685, 0.4834, 0.8582], ["O", 0.617, 0.2281, 0.8961], ["O", 0.2518, 0.6828, 0.512], ["Sn", 0.1009, 0.0633, 0.5547], ["Ta", 0.5037, 0.866, 0.2932], ["O", 0.471, 0.2627, 0.2141], ["O", 0.3142, 0.5418, 0.8778], ["O", 0.2845, 0.1925, 0.3563], ["O", 0.9922, 0.5064, 0.3435], ["Sn", 0.5613, 0.2466, 0.0642], ["O", 0.6404, 0.3994, 0.0966], ["Sn", 0.8137, 0.5004, 0.3454], ["Sn", 0.038, 0.0072, 0.8661], ["Ta", 0.0446, 0.7073, 0.9363], ["Sn", 0.3158, 0.3564, 0.6054], ["O", 0.2472, 0.2984, 0.1596], ["O", 0.2039, 0.386, 0.7448], ["O", 0.0592, 0.5785, 0.8279], ["O", 0.8393, 0.3456, 0.976], ["Sn", 0.1359, 0.5668, 0.4273], ["O", 0.4112, 0.0172, 0.3117], ["O", 0.1887, 0.0836, 0.1241], ["Ta", 0.6098, 0.7838, 0.0633], ["Ta", 0.7487, 0.482, 0.0166], ["O", 0.0361, 0.0832, 0.7111]]}, "structure_after_r2scan": {"lattice_angstrom": [[11.286, 0.127, -0.003], [0.127, 11.357, -0.253], [-0.003, -0.253, 11.379]], "sites_fractional": [["Sn", 0.3435, 0.1342, 0.195], ["O", 0.4807, 0.7475, 0.9085], ["O", 0.7852, 0.2445, 0.7533], ["Sn", 0.6232, 0.3486, 0.7682], ["O", 0.6441, 0.9865, 0.3234], ["O", 0.0256, 0.6082, 0.5861], ["O", 0.374, 0.2044, 0.7863], ["O", 0.0632, 0.0734, 0.3575], ["O", 0.4058, 0.4983, 0.5587], ["O", 0.9064, 0.9217, 0.2196], ["O", 0.666, 0.4035, 0.3323], ["O", 0.6759, 0.6354, 0.0371], ["O", 0.4332, 0.1048, 0.0355], ["O", 0.0218, 0.3184, 0.2264], ["Ta", 0.0602, 0.9689, 0.1795], ["Sn", 0.7618, 0.0197, 0.1961], ["O", 1.0, 0.1651, 0.9427], ["O", 0.9398, 0.3903, 0.6756], ["Sn", 0.5479, 0.4191, 0.4609], ["Ta", 0.3479, 0.4291, 0.1941], ["O", 0.4447, 0.2743, 0.5111], ["Sn", 0.3241, 0.3722, 0.8841], ["Ta", 0.9574, 0.208, 0.3351], ["O", 0.4522, 0.397, 0.7551], ["O", 0.4193, 0.3672, 0.0311], ["O", 0.8586, 0.3414, 0.4382], ["O", 0.6708, 0.8095, 0.864], ["Ta", 0.3534, 0.6805, 0.9991], ["O", 0.8499, 0.0097, 0.8641], ["O", 0.3809, 0.7695, 0.3621], ["O", 0.6732, 0.3609, 0.5956], ["O", 0.8479, 0.5107, 0.1708], ["Ta", 0.8336, 0.2629, 0.5884], ["Sn", 0.4355, 0.6673, 0.5031], ["O", 0.8209, 0.8947, 0.471], ["O", 0.0574, 0.7154, 0.3859], ["O", 0.8115, 0.1485, 0.3104], ["O", 0.6484, 0.9142, 0.6629], ["Ta", 0.0963, 0.2382, 0.0742], ["Sn", 0.0327, 0.4972, 0.1782], ["O", 0.4531, 0.9772, 0.8171], ["Sn", 0.2006, 0.8233, 0.4159], ["Ta", 0.9193, 0.7649, 0.5083], ["Ta", 0.3671, 0.1131, 0.4713], ["O", 0.6842, 0.9276, 0.0657], ["O", 0.8786, 0.7324, 0.9476], ["Sn", 0.8095, 0.1817, 0.9205], ["O", 0.7533, 0.1215, 0.5468], ["O", 0.0193, 0.8374, 0.8083], ["Ta", 0.0624, 0.4906, 0.6937], ["Ta", 0.34, 0.093, 0.8893], ["Sn", 0.8363, 0.8351, 0.8146], ["Ta", 0.6702, 0.9733, 0.5049], ["O", 0.3612, 0.5819, 0.1306], ["O", 0.6346, 0.7728, 0.2175], ["O", 0.0449, 0.9059, 0.0226], ["O", 0.5713, 0.8338, 0.4522], ["O", 0.448, 0.7579, 0.6566], ["O", 0.0576, 0.886, 0.5243], ["O", 0.2491, 0.1831, 0.5827], ["O", 0.9819, 0.1971, 0.5141], ["O", 0.0886, 0.4002, 0.0364], ["O", 0.2153, 0.9969, 0.8566], ["O", 0.2271, 0.2301, 0.9471], ["O", 0.1726, 0.8762, 0.2545], ["O", 0.9824, 0.1286, 0.1613], ["O", 0.2181, 0.7626, 0.9661], ["Ta", 0.5349, 0.8448, 0.7636], ["O", 0.1974, 0.5035, 0.2677], ["O", 0.7239, 0.1524, 0.0819], ["O", 0.4477, 0.8058, 0.1178], ["O", 0.8495, 0.7593, 0.6576], ["O", 0.1647, 0.4316, 0.5458], ["O", 0.5169, 0.0554, 0.5184], ["O", 0.8244, 0.6547, 0.4307], ["O", 0.2624, 0.9768, 0.4981], ["O", 0.0513, 0.6445, 0.0911], ["O", 0.4246, 0.4541, 0.3307], ["O", 0.5889, 0.5913, 0.4702], ["O", 0.6906, 0.4778, 0.8624], ["O", 0.6188, 0.2267, 0.8967], ["O", 0.2519, 0.6766, 0.506], ["Sn", 0.0988, 0.0617, 0.5467], ["Ta", 0.5137, 0.8588, 0.2974], ["O", 0.4752, 0.253, 0.2174], ["O", 0.3225, 0.5504, 0.9029], ["O", 0.2841, 0.1842, 0.3531], ["O", 0.986, 0.5014, 0.3501], ["Sn", 0.5619, 0.2436, 0.0657], ["O", 0.6334, 0.4022, 0.0977], ["Sn", 0.8061, 0.4983, 0.3513], ["Sn", 0.0408, 0.008, 0.8548], ["Ta", 0.0455, 0.7217, 0.9511], ["Sn", 0.3197, 0.357, 0.6137], ["O", 0.2465, 0.2924, 0.165], ["O", 0.2057, 0.3965, 0.7515], ["O", 0.0567, 0.5906, 0.8333], ["O", 0.8461, 0.3428, 0.9851], ["Sn", 0.1313, 0.5598, 0.4338], ["O", 0.4135, 0.0047, 0.2969], ["O", 0.1913, 0.0796, 0.1169], ["Ta", 0.6081, 0.7836, 0.0456], ["Ta", 0.7467, 0.4764, 0.0228], ["O", 0.0272, 0.0819, 0.702]]}, "run_times": ["r²SCAN and HSE06 on the channel's crystal in our DFT code (4 atoms): 11 s on 16 vCPUs (Intel Xeon).", "melt, quench and vibrations of the glass with PET-MAD, 6 runs (104 atoms): 1,680 to 3,561 s each on 4 vCPUs (AMD EPYC).", "r²SCAN relaxation of the glass in our DFT code, 6 runs (104 atoms): 320 to 1,345 s each on 16 vCPUs (Intel Xeon).", "levels of the glass in our DFT code, once with HSE06 and twice with dielectric-dependent PBE0, 6 runs (104 atoms): 347 to 1,735 s each on 16 vCPUs (Intel Xeon).", "melt and quench of the insulator on the channel with PET-MAD, 10 runs (281 atoms): 1,075 to 1,643 s each on 16 vCPUs (AMD EPYC).", "r²SCAN relaxation of the stack in our DFT code, 10 runs (371 atoms): 473 to 1,008 s each on 16 vCPUs (Intel Xeon)."]}